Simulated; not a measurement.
{"formula": "ScPd4Ga2Al", "space_group": "R-3m", "property": "plasma frequency and Fermi velocity", "method": {"name": "r²SCAN", "program": "The DFT code and BoltzTraP2 26.3.1", "known_error": "In our tests on 28 metals, its plasma frequencies missed the measured ones by 13% in the median and were mostly too high, most of all in the magnets Fe and FeSn, at 1.7 and 2.6 times the measured."}, "notes": ["BoltzTraP2 interpolated the bands from 1248 irreducible k-points. The sums over the Fermi surface are at 300 K, without spin–orbit coupling. The plasma frequency is Drude's, unscreened. All electrons are taken to have one mean free path λ, which isn't calculated. Correlations that make electrons heavier are left out."], "values": {"plasma_frequency_eV": 5.88, "rms_fermi_velocity_1e5_m_per_s": 7.22, "resistivity_times_mean_free_path_1e-16_ohm_m2": 10.5, "lowest_plasma_frequency_eV": 5.39, "highest_plasma_frequency_eV": 6.1, "resistivity_times_mean_free_path_along_best_axis_1e-16_ohm_m2": 9.84, "resistivity_times_mean_free_path_along_worst_axis_1e-16_ohm_m2": 12.3}, "structure": {"cell": {"a": 4.405, "c": 21.661}, "sites": [["Sc", "3a", 0, 0, 0], ["Pd", "6c", 0, 0, 0.1295], ["Pd", "6c", 0, 0, 0.3839], ["Ga", "6c", 0, 0, 0.2529], ["Al", "3b", 0, 0, 0.5]], "relaxed_in": "r²SCAN", "starting_structure": "a calculated one from the Alexandria database"}, "ground_state": {"method": "r²SCAN", "program": "dft", "energy_above_hull_meV_per_atom": 43, "magnetic_order": "none"}, "notes_on_the_results": {"notes": ["The plasma frequency is 6.10 eV in the ab plane and 5.39 along c, with a root mean square of 5.88. On their own k-mesh, these sums have 0.38 states per eV and atom at the Fermi level.", "The resistivity times λ is 9.84 × 10⁻¹⁶ Ω m² in the ab plane and 12.3 along c, with a harmonic mean of 10.5."]}, "run_times": {"this_property": ["r²SCAN single point with band energies, 2 runs (8 atoms, 392 k-points): 17 s (bands at 88 k-points) and 23 s (bands at 169 k-points) on 4 vCPUs (AMD EPYC).", "r²SCAN single point with band energies, 5 runs (8 atoms, 392 k-points): from 12 s (bands at 320 k-points) to 20 s (bands at 1,248 k-points) on 16 vCPUs (AMD EPYC), summing to 71 s.", "BoltzTraP2, band interpolation and Boltzmann transport, 4 runs (8 atoms, 5 bands): from 8 s (512 irreducible k-points) to 13 s (1,248 irreducible k-points) on 4 vCPUs (AMD EPYC), summing to 40 s.", "Together these used 24 vCPU-minutes."]}}